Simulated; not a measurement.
{"formula": "LaC", "space_group": "C2/m", "property": "optical response and colour of a metal", "method": {"name": "r²SCAN+rVV10", "program": "dft", "known_error": "In our tests on 21 metals, its reflectance near 633 nm missed the measured one by 4 percentage points in the median, but by 19 to 28 in copper, TiN and AuAl₂, and in an earlier test by 38 in VN."}, "notes": ["The spectrum is that of independent particles, without local fields or spin–orbit coupling. The free electrons' damping isn't calculated, but taken as 0.1 eV. The transitions between bands are smeared by 0.1 eV, and their lifetimes, which would smooth peaks and dips, are left out.", "A reflectance is a flat surface's at normal incidence, and the colour is that of its mirror reflection in daylight. They and ε are means over polarisations. The film is free-standing and has that mean ε, and the sunlight is AM1.5G. The sphere is far smaller than the wavelength, and a value for a range is a mean over photon energy.", "Local fields would change ε most for light polarised perpendicular to its layers. r²SCAN+rVV10 misplaces the f levels of La, so the transitions from or to them are unreliable.", "The lowest plasmon is taken as the first energy at which ε₁ rises through zero with an ε₂ under 2, or under 5 if that zero is sharp. The strongest peak of energy loss can lie far higher. Over 8 eV ε₁ often grazes zero, so the plasmon can be many eV wide, and another zero could have counted. Its energy hasn't been tested against measurement."], "structure": {"cell": {"a": 7.831, "b": 3.772, "c": 6.733, "beta": 94.69}, "sites": [["La", "4i", 0.1302, 0, 0.2829], ["C", "4i", 0.4206, 0, 0.4532]], "relaxed_in": "r²SCAN+rVV10", "starting_structure": "a calculated one from the Alexandria database"}, "values": {"unscreened_plasma_energy_of_free_electrons_eV": 2.97, "least_unscreened_plasma_energy_over_polarisations_eV": 2.47, "polarisation_of_plasmon_and_onset": "in the direction in which the crystal conducts best", "lowest_plasmon_eV": 12.66, "interband_onset_eV": null, "reflectance_percent": {"450 nm": 28, "550 nm": 43, "633 nm": 52, "650 nm": 52}, "permittivity_at_633_nm": {"ε1": -3.3, "ε2": 7.8}, "interband_ε2": {"0.5 eV": 26, "0.75 eV": 26, "1 eV": 26, "1.25 eV": 19, "1.5 eV": 13, "2 eV": 7.3, "3 eV": 3.8, "5 eV": 5.6}, "plasmonic_quality_−ε1/ε2_at_633_nm": 0.42, "colour_CIELAB": {"L*": 73, "a*": -1, "b*": 20, "C*": 20}, "sunlight_absorbed_by_an_opaque_piece_percent": 51, "daylight_through_a_10_nm_film_percent": 54, "width_of_hyperbolic_range_eV": 0.0, "absorption_of_a_small_sphere_in_water_um2_per_um3": {"400 to 700 nm": 34, "700 to 1350 nm": 8.6}, "mean_interband_ε2_from_800_to_2500_nm": 23}, "ground_state": {"method": "r²SCAN+rVV10", "program": "dft", "energy_above_hull_meV_per_atom": 7, "magnetic_order": "none"}, "notes_on_the_results": {"notes": ["The free electrons' plasma energy is 2.97 eV (3.6 at 4° from a, 2.7 along b and 2.5 nearly perpendicular to the ab plane). The plasmon is given for light polarised in the direction in which the crystal conducts best. That polarisation's ε₁ first rises through zero at 2.74 eV, but with an ε₂ of 3.5 that is too damped to count as a plasmon. With such a loss a zero counts only if its width is under a fifth of its energy, and this one's width is 1.20 eV. The lowest zero that is sharp, or has little loss, is the plasmon at 12.66 eV.", "Up to 8 eV, the mean ε₂ of the transitions between bands has local peaks of 27 at 0.9 eV and 6.5 at 5.5 eV. For light polarised in the direction in which the crystal conducts best, the ε₂ of the transitions between bands is already over 1 at 0.3 eV, the lowest energy that is looked at, so no onset is given. A clear window, in which it stays under 1 just above the plasmon, is looked for only where the plasmon lies under 5 eV.", "At 633 nm, by axis, ε is −7.9 + 7.0i along b, −4.1 + 7.6i along a and 2.1 + 8.9i perpendicular to the ab plane. Depending on the polarisation, the reflectance runs from 36 to 67%, a contrast of 30 points by the unrounded values.", "Between 0.5 and 5 eV, a small sphere of it in water absorbs with its most prominent peak at 2.48 eV, where its cross-section for each volume is 48 μm² per μm³ and ε is −2.2 + 3.4i for the polarisation that absorbs most. The sphere's plasmon needs ε₁ near −3.5 and a small ε₂.", "From 0.40 eV to 2.80 eV, ε₁ is negative for one polarisation and positive for another, and that is the widest of several such stretches. But to count as hyperbolic it has to be larger in size than ε₂ in both, and no such range is 0.05 eV wide. Within that stretch it comes nearest at 0.57 eV, where ε is −19 + 33i along a and 12 + 39i along b.", "The remaining notes are on the crystal's structure and ground state.", "The crystal's relaxation began in space group P-1 with 4 atoms in the primitive cell, and ended within 0.03 Å of the higher symmetry of space group C2/m."]}, "run_times": {"this_property": ["r²SCAN+rVV10 single point with independent-particle optics (4 atoms, 648 k-points, 69 bands, k·p interpolation between the k-points): 32 s on 16 vCPUs (AMD EPYC)."]}}